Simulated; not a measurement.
{"formula": "CaMg30FeO32", "space_group": "P4/mmm", "property": "band gap", "method": {"name": "HSE06, without phonons or spin–orbit coupling", "program": "dft", "known_error": "In our tests on 44 magnetic insulators of 3d metals, HSE06 missed the measured gap, mostly an edge of absorption, by 0.7 eV on average, and was usually too wide."}, "notes": ["Whether the gap is direct is left open, since the calculated cell is nearly 32 copies of a smaller one, whose bands it folds together.", "Excitations within a partly filled d shell can absorb light far below this gap.", "The remaining notes are on the crystal's structure and ground state.", "r²SCAN+U can choose the wrong magnetic order, or give one to a crystal that really has none."], "caution": "The crystal's structure or ground state is in some doubt; see the notes after the results.", "structure": {"cell": {"a": 8.477, "c": 8.448}, "sites": [["Ca", "1a", 0, 0, 0], ["Mg", "1c", 0.5, 0.5, 0], ["Mg", "1d", 0.5, 0.5, 0.5], ["Mg", "2e", 0, 0.5, 0.5], ["Mg", "2f", 0, 0.5, 0], ["Mg", "4j", 0.2531, 0.2531, 0], ["Mg", "4k", 0.25, 0.25, 0.5], ["Mg", "8s", 0.2547, 0, 0.253], ["Mg", "8t", 0.2506, 0.5, 0.2506], ["Fe", "1b", 0, 0, 0.5], ["O", "2g", 0, 0, 0.262], ["O", "2h", 0.5, 0.5, 0.2502], ["O", "4i", 0, 0.5, 0.251], ["O", "4l", 0.2623, 0, 0], ["O", "4m", 0.2591, 0, 0.5], ["O", "4n", 0.2522, 0.5, 0], ["O", "4o", 0.2514, 0.5, 0.5], ["O", "8r", 0.2496, 0.2496, 0.2499]], "relaxed_in": "r²SCAN+U (U = 2.5 eV on Fe)", "starting_structure": "a calculated one from the Materials Project"}, "values": {"band_gap_eV": 3.75, "gap_type": null, "least_direct_gap_eV": null, "sizes_of_the_largest_moments_within_atomic_spheres_μB": {"Fe": 3.38}}, "ground_state": {"method": "r²SCAN+U", "program": "dft", "energy_above_hull_meV_per_atom": 19, "band_gap_eV": 3.44, "magnetic_order": "ferromagnetic", "kind_of_order_is_decided_in_this_method": false}, "notes_on_the_results": {"notes": ["The remaining notes are on the crystal's structure and ground state.", "The lowest calculated mixture of competing phases rests on the fitted energy of Fe, with which that metal's compounds are usually off by 0.1 eV for each of its atoms, and seldom by over 0.3. Alloys and other metal-rich compounds of Fe are left out in r²SCAN+U, and one of them might lower the mixture.", "The magnetic order is undecided, since the lowest states are too close to rank with confidence. The spins lie 8.4 Å or more apart and hardly couple, so they would be paramagnetic at all but the lowest temperatures."]}, "run_times": {"this_property": ["HSE06 single point with band energies, 2 runs (64 atoms, 8 k-points, bands at 3 k-points, spin-polarised): 51 to 74 s each on 32 vCPUs.", "PBEsol+U single point, 2 runs (64 atoms, 4 k-points, spin-polarised): 17 to 33 s each on 4 vCPUs (Intel Xeon).", "PBEsol+U search for the lowest filling of the orbitals (64 atoms, 4 k-points, spin-polarised, light settings): 2.4 min on 4 vCPUs (Intel Xeon Platinum 8259CL).", "Together these used 79 vCPU-minutes."]}}